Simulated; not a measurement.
{"formula": "Fe4Rh2Pd5", "space_group": "C2/m", "property": "magnetic ground state among collinear orders", "method": {"name": "r²SCAN", "program": "dft", "known_error": "On metals of V to Ni other than oxides and halides in our tests, it told rightly whether a magnet has a net moment or is an antiferromagnet in 82 of 96, made strong magnets' net moments 14% too large on average, and gave moments to 13 of 22 that have no magnetic order. Its competing phases and elements may have used any of our builds. Put on one zero, their energies agreed within 0.13 meV per atom in nine of ten, but about one magnetic run in fifty ended in another state."}, "notes": ["The moments are spins alone, and a site's is that within a sphere whose radius is about 0.4 of its atom's shortest bond.", "A label such as Fe1 counts that element's sites, in the structure's order.", "Moments that are too large can reverse the polarisation's sign, as they do in iron.", "r²SCAN puts the magnetic metals Cr, Fe and Co too low in energy beside many of their compounds, so one that has been made can seem unstable, most of all where that element is among its competing phases.", "In our tests r²SCAN made most magnetic metals' net moments too large, a few by over half. A weak moment can be several times too large, and even a large one may not be real."], "caution": "Some of these results are doubtful; see the notes after them.", "values": {"magnetic_order": "ferromagnetic", "kind_of_order_is_decided_in_this_method": true, "net_moment_μB_per_formula_unit": 16.34, "magnetisation_T": 1.24, "site_moments_μB": {"Fe1": 3.34, "Fe2": 3.35, "Rh": 0.89, "Pd1": 0.3, "Pd2": 0.36, "Pd3": 0.33}, "spin_polarisation_at_fermi_level_percent": -55, "list_of_orders": [{"order": "parallel spins", "energy_meV_per_magnetic_atom": 0}, {"order": "spins opposed in none of the Fe1–Fe2 pairs at 2.54 Å, none at 2.89 Å, none of the Fe2–Fe2 pairs at 3.68 Å and all of the Fe1–Fe1 pairs at 4.52 Å", "energy_meV_per_magnetic_atom": 21}, {"order": "spins opposed in none of the Fe1–Fe2 pairs at 2.54 Å, none at 2.89 Å, all of the Fe2–Fe2 pairs at 3.68 Å and none of the Fe1–Fe1 pairs at 4.52 Å", "energy_meV_per_magnetic_atom": 45}, {"order": "spins opposed in all of the Fe1–Fe2 pairs at 2.54 Å, none at 2.89 Å, none of the Fe2–Fe2 pairs at 3.68 Å and none of the Fe1–Fe1 pairs at 4.52 Å", "energy_meV_per_magnetic_atom": 139}]}, "structure": {"cell": {"a": 8.684, "b": 3.878, "c": 9.306, "beta": 101.04}, "sites": [["Fe", "4i", 0.1908, 0, 0.2771], ["Fe", "4i", 0.4454, 0, 0.1815], ["Rh", "4i", 0.0761, 0, 0.6459], ["Pd", "2a", 0, 0, 0], ["Pd", "4i", 0.283, 0, 0.903], ["Pd", "4i", 0.3594, 0, 0.5505]], "relaxed_in": "r²SCAN", "starting_structure": "a calculated one from the Alexandria database"}, "ground_state": {"method": "r²SCAN", "program": "dft", "energy_above_hull_meV_per_atom": 77}, "notes_on_the_results": {"notes": ["By their coarse meshes of k-points, the list's energies can be several meV off.", "The polarisation is averaged over about 0.1 eV, and is negative since it favours the minority spin.", "This is the lowest state found from 27 collinear starts. The list's distances and energies, per Fe, are from rougher runs with fewer k-points, on the structure relaxed from parallel spins. With the two compared states relaxed and with the full k-points, the best other state lies 21 meV per Fe higher. The list leaves out further states, from +68 up.", "The ground state leaves out spin–orbit coupling, which is strong on Rh, and can change or remove the moments, and with them the order and any gap."]}}